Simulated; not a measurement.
{"formula": "Zr2Ni12P7", "space_group": "P-6", "property": "pair of antisites", "of": {"defect": "Ni and Zr on each other's sites", "charge": 0}, "method": {"name": "r²SCAN supercell, relaxed in a fixed cell", "program": "dft", "known_error": "It wasn't checked against measurement; in our tests larger cells changed it by up to 0.52 eV, and may change it by more where the two atoms aren't neighbours or leave their sites."}, "notes": ["Two nearby atoms of unlike elements, from among Ni and Zr, were exchanged in a supercell of 63 atoms that repeats every 9.6 Å, and all atoms were relaxed in the fixed cell.", "An element's sites are numbered in the order in which the structure lists them."], "structure": {"cell": {"a": 8.934, "c": 3.571}, "sites": [["Zr", "1a", 0, 0, 0], ["Zr", "1d", "1/3", "2/3", 0.5], ["Ni", "3j", 0.1001, 0.395, 0], ["Ni", "3j", 0.3903, 0.214, 0], ["Ni", "3k", 0.0539, 0.7685, 0.5], ["Ni", "3k", 0.5392, 0.1144, 0.5], ["P", "1e", "2/3", "1/3", 0], ["P", "3j", 0.0791, 0.6276, 0], ["P", "3k", 0.2568, 0.0422, 0.5]], "relaxed_in": "r²SCAN", "starting_structure": "a measured one from the Crystallography Open Database"}, "values": {"energy_to_exchange_two_nearby_atoms_eV": 2.16}, "ground_state": {"method": "r²SCAN", "program": "dft", "energy_above_hull_meV_per_atom": 1, "magnetic_order": "none"}, "notes_on_the_results": {"notes": ["The cheapest pair is Ni4–Zr2 (3.47 Å), whose exchange takes 2.16 eV.", "The mean distance to the atoms that were nearest to each site goes from 2.45 to 2.57 Å with Zr on Ni4's site (5 P) and from 2.88 to 2.98 Å with Ni on Zr2's site (9 Ni and 6 P, which end at 2.24 to 3.54 Å). Those atoms are each site's nearest before the swap, and needn't be so afterwards. The distances that shorten by 0.4 Å or more, to under 3.6 Å, are 1 Ni–Zr from 3.57 to 2.70 Å and 3 Ni–P from 2.77 to 2.25 Å. One Ni atom moves by 0.9 Å.", "A learned potential (PET-OMat) gave DFT its first guesses. It also pushed the atoms around this pair to look for other minima, and the lowest that it reached in that way led DFT to the form that counts. Also relaxed: Ni2–Zr1 (3.02 Å) from a pushed guess, at the same energy; Ni4–Zr1 (4.75 Å) from its first guess, 0.10 eV higher; Ni4–Zr2 (3.47 Å) from its first guess, 0.13 eV higher; Ni2–Zr1 (3.02 Å) from its first guess, 0.15 eV higher; another Ni4–Zr1 (4.75 Å) from a pushed guess, 0.17 eV higher; another Ni4–Zr1 (4.75 Å) from its first guess, 0.20 eV higher; Ni4–Zr1 (4.75 Å) from a pushed guess, 0.42 eV higher. Part of that comparison is only on the relaxation's coarser k-points. Further pairs were relaxed only with that potential, which puts Ni2–Zr2 (4.99 Å), Ni2–Zr2 (4.68 Å), Ni1–Zr2 (2.89 Å) and 3 more higher, though it can misrank them."]}, "run_times": {"this_property": ["The learned potential PET-OMat, relaxations of a supercell with an antisite pair (63 atoms, 10 defect positions): 78 s on 16 vCPUs (AMD EPYC).", "r²SCAN relaxation in a fixed cell, 9 runs (63 atoms, 3×3×3 k-mesh): from 52 s to 2.5 min (both of those: 5 steps) on 16 vCPUs, summing to 12 min.", "r²SCAN single point, 22 runs: from 63 s (21 atoms, 648 k-points) to 11 min (63 atoms, 6×6×6 k-mesh) on 16 vCPUs, summing to 86 min.", "r²SCAN single point (21 atoms, 81 k-points): 26 s on 4 vCPUs (Intel Xeon).", "Together these used 27 vCPU-hours.", "Its runs, timed or not, include those on the perfect crystal."]}}